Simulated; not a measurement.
{"material": "amorphous Sb₄₅Ge₂₅Te₁₆Se₁₄", "family": "selector and phase-change alloys", "design": {"base": "Sb", "second": "Se", "second_percent": 14, "third": "Ge", "third_percent": 25, "fourth": "Te", "fourth_percent": 16}, "nominal_atomic_percent": {"Ge": 25.0, "Sb": 45.0, "Se": 14.0, "Te": 16.0}, "method": "One cell of this glass, which learned potentials quenched from the melt and DFT then relaxed. One cell's values scatter about the glass's. The melts were cooled under a load, which was chosen to bring six trial glasses near their measured densities. So fast a quench leaves more disorder than a real glass has, and the composition may really crystallise or unmix. VASP then calculated the cells in r²SCAN+rVV10 at one k-point, without spin. A cell counts as relaxed if no force is over 0.15 eV/Å. A learned potential proposes how the ions follow a strain or a field, and directions in which it slides are pinned. That can leave one cell's modulus a fifth too high. The moduli are Voigt's averages, an upper bound. Neighbours are counted within 0.4 Å of the sum of their covalent radii but not across four-membered rings, and their means are over the atoms. The mean bond length averages each kind of bond's median. The formation energy is from the elements' crystals and molecules, whose runs had their own cutoff and k-meshes, with no correction. The electrons' responses are plain r²SCAN's. The spectrum is of independent electrons on a finer mesh, with the empty bands raised by HSE06's shift. Tauc's line is fitted where α is 100,000 to 400,000 per cm. The index is at 1550 nm, from that spectrum alone. The index leaves out the defects' absorption, below the Tauc gap or under 0.25 eV in r²SCAN. A nearly gapless cell's index can be a fifth from the others'.", "check_against_measurements": {"summary": "Against measurements on chalcogenide films and glasses, this method's mean error, and its root-mean-square error in a change, were: density 3% low and 4% (32 cases, and 1 with no value); Young's modulus 14% low and 20% (32 cases); index 7% high and 11% (18 cases); dielectric constant κ 4% high and 24% (8 cases, and 2 with no value); Tauc gap 22% low and 29% (27 cases). Over amorphous materials of all sorts, they were 1% high and 2% for 50 bond lengths, and 1% high and 13% for 53 coordination numbers. Between like materials the Tauc gap did no better than predicting no change. There were too few cases to judge dielectric constant κ. No formation energy or thermal conductivity was compared.", "properties": {"density": {"bar": "met", "least_change_taken_as_resolved": "10%"}, "Young's modulus": {"bar": "missed, with an error in a change of 20%, against a bar of 13% and 44% for predicting no change", "least_change_taken_as_resolved": "22%"}, "refractive index": {"bar": "missed, with an error in a change of 11%, against a bar of 3.5% and 22% for predicting no change", "least_change_taken_as_resolved": "13%"}, "mean bond length": {"bar": "missed, with an error in a change of 2.7% among films, against a bar of 2% and 22% for predicting no change", "least_change_taken_as_resolved": "4%"}, "mean coordination number": {"bar": "missed, with an error in a change of 13% (15% among films), against a bar of 10% and 69% for predicting no change", "least_change_taken_as_resolved": "17%"}}, "failed": {"Tauc gap, between like materials": "an error in a change of 29%, against a bar of 9% and 24% for predicting no change"}}, "atoms_in_the_cell": {"Ge": 25, "Sb": 44, "Se": 14, "Te": 16}, "density_g_per_cm3": 5.665, "youngs_modulus_gpa": 33.064, "mean_coordination": 3.03, "mean_bond_length_angstrom": 2.718, "formation_energy_ev_per_atom": 0.033, "refractive_index": 5.27, "bulk_modulus_gpa": 26.711, "shear_modulus_gpa": 12.779, "hse06_gap_between_levels_at_gamma_ev": 0.595, "failures": ["It gave no response to a field. Its gap in r²SCAN is under 0.25 eV, which is too narrow for a finite field."], "structure_from_the_learned_potential": {"cubic_cell_side_angstrom": 14.395, "positions_angstrom": {"Ge": [[0.311, 13.834, 5.033], [5.521, 8.299, 12.165], [10.094, 7.597, 7.135], [9.472, 1.686, 4.202], [11.861, 8.76, 3.815], [10.096, 0.819, 0.254], [2.782, 4.825, 8.43], [9.074, 2.949, 11.943], [10.083, 10.765, 0.957], [3.117, 7.307, 3.067], [4.084, 12.973, 9.631], [11.949, 12.737, 8.958], [14.356, 12.31, 10.851], [13.356, 3.044, 2.755], [3.196, 9.731, 2.781], [5.294, 10.028, 10.446], [6.435, 0.786, 9.867], [7.573, 5.929, 9.519], [11.874, 14.092, 1.509], [13.85, 1.05, 1.404], [0.749, 6.701, 2.783], [2.555, 0.361, 10.382], [7.012, 9.788, 8.703], [3.483, 8.337, 13.501], [8.729, 8.082, 9.158]], "Sb": [[5.559, 10.908, 2.963], [7.169, 9.032, 14.095], [8.743, 5.969, 5.52], [5.913, 8.703, 6.543], [13.126, 6.517, 4.485], [0.366, 8.53, 0.874], [3.941, 10.781, 6.697], [0.267, 1.702, 13.342], [1.783, 11.011, 4.669], [3.802, 13.951, 1.238], [5.543, 5.74, 11.259], [7.741, 2.296, 7.799], [0.723, 0.698, 8.377], [8.02, 13.823, 13.695], [7.299, 0.761, 5.406], [10.386, 8.711, 11.156], [12.527, 6.722, 10.761], [10.867, 13.775, 3.916], [11.451, 4.947, 2.645], [11.956, 5.154, 14.113], [7.206, 4.331, 13.354], [8.974, 11.012, 12.936], [5.466, 11.651, 0.125], [6.623, 4.901, 7.238], [13.678, 10.404, 2.806], [0.398, 4.533, 13.875], [5.351, 13.217, 7.288], [0.047, 12.202, 8.152], [13.763, 3.492, 7.801], [2.718, 10.635, 0.26], [13.268, 9.363, 7.654], [4.216, 6.057, 5.164], [0.441, 8.472, 10.42], [3.418, 2.715, 11.407], [10.657, 2.119, 8.208], [7.627, 7.8, 3.424], [12.456, 6.504, 7.872], [10.863, 9.916, 5.967], [5.041, 1.948, 4.044], [2.906, 10.553, 9.353], [7.733, 10.261, 4.896], [12.513, 11.73, 0.513], [10.763, 3.625, 5.579], [10.095, 8.191, 1.933]], "Se": [[11.158, 2.332, 13.06], [2.247, 0.387, 6.308], [4.264, 2.989, 8.718], [1.749, 7.177, 12.335], [12.436, 13.766, 11.055], [5.798, 1.872, 12.009], [1.703, 13.28, 12.115], [1.098, 14.223, 2.656], [10.763, 10.628, 9.207], [5.583, 12.241, 11.423], [2.774, 1.81, 13.996], [4.341, 13.029, 3.795], [13.801, 10.285, 11.958], [10.854, 14.007, 7.283]], "Te": [[1.061, 8.59, 5.967], [1.28, 4.178, 2.188], [9.834, 4.62, 10.036], [3.883, 7.122, 8.856], [5.86, 4.557, 3.432], [9.084, 2.7, 1.826], [7.855, 12.165, 8.085], [8.688, 12.623, 2.317], [6.0, 1.285, 1.46], [8.915, 6.656, 13.461], [4.183, 6.459, 0.818], [8.867, 0.432, 10.962], [1.738, 4.563, 6.039], [13.2, 1.815, 5.071], [0.735, 4.502, 10.082], [12.354, 8.001, 14.041]]}}, "structure_relaxed_by_dft": {"cubic_cell_side_angstrom": 14.462, "positions_angstrom": {"Ge": [[0.436, 13.75, 4.977], [5.518, 8.296, 12.24], [10.111, 7.694, 7.195], [9.477, 1.64, 4.167], [11.756, 8.909, 3.799], [10.145, 0.737, 0.186], [2.73, 4.845, 8.421], [9.077, 2.913, 11.967], [10.022, 10.859, 0.989], [3.104, 7.412, 3.145], [3.969, 12.963, 9.579], [11.968, 12.683, 8.968], [14.369, 12.3, 10.876], [13.327, 3.113, 2.777], [3.23, 9.846, 2.736], [5.225, 10.047, 10.554], [6.377, 0.811, 9.813], [7.65, 5.896, 9.509], [11.928, 14.115, 1.523], [13.857, 1.127, 1.428], [0.7, 6.78, 2.912], [2.454, 0.31, 10.38], [7.061, 9.795, 8.943], [3.476, 8.257, 13.606], [8.8, 8.077, 9.291]], "Sb": [[5.605, 11.057, 2.981], [7.141, 9.305, 14.107], [8.892, 6.111, 5.387], [6.255, 8.688, 6.696], [13.008, 6.604, 4.428], [0.368, 8.599, 0.981], [4.09, 10.652, 6.704], [0.234, 1.694, 13.427], [2.028, 11.272, 4.704], [3.541, 14.023, 1.133], [5.654, 5.707, 11.311], [7.686, 2.325, 7.721], [0.624, 0.65, 8.362], [8.015, 13.859, 13.638], [7.284, 0.682, 5.364], [10.447, 8.654, 11.297], [12.534, 6.686, 10.785], [10.949, 13.816, 3.942], [11.437, 5.034, 2.566], [12.149, 5.195, 14.151], [7.357, 4.498, 13.436], [9.08, 11.165, 12.942], [5.382, 11.691, 0.156], [6.758, 5.06, 7.1], [13.72, 10.496, 2.863], [0.551, 4.518, 14.0], [5.432, 13.17, 7.357], [0.033, 12.191, 8.177], [13.836, 3.397, 7.948], [2.666, 10.583, 0.179], [13.583, 9.298, 7.625], [4.22, 6.117, 5.261], [0.43, 8.403, 10.434], [3.369, 2.667, 11.315], [10.617, 2.027, 8.191], [7.619, 8.066, 3.587], [12.509, 6.552, 7.879], [10.872, 10.04, 6.087], [4.986, 1.946, 4.104], [2.86, 10.487, 9.306], [8.024, 10.408, 5.243], [12.518, 11.718, 0.545], [10.842, 3.484, 5.642], [9.962, 8.27, 1.915]], "Se": [[11.175, 2.269, 13.051], [2.233, 0.348, 6.333], [4.032, 2.851, 8.676], [1.742, 7.129, 12.446], [12.447, 13.769, 11.054], [5.74, 1.853, 11.961], [1.659, 13.275, 12.133], [1.256, 0.41, 2.821], [10.893, 10.554, 9.222], [5.413, 12.321, 11.44], [2.734, 1.846, 14.147], [4.163, 13.137, 3.734], [13.846, 10.253, 11.958], [10.841, 13.94, 7.305]], "Te": [[1.282, 8.681, 5.932], [1.251, 4.215, 2.302], [9.882, 4.525, 10.036], [3.977, 7.069, 8.802], [5.9, 4.538, 3.536], [9.151, 2.623, 1.754], [7.925, 12.161, 8.291], [8.689, 12.687, 2.416], [5.79, 1.225, 1.486], [9.133, 6.687, 13.496], [4.208, 6.482, 0.944], [8.814, 0.382, 10.953], [1.771, 4.554, 5.993], [13.143, 1.797, 5.059], [0.718, 4.587, 10.121], [12.468, 8.024, 14.135]]}}, "run_times": ["melt and quench on a learned NEP in LAMMPS, and an anneal on PET-MAD-S 1.6, 6 runs (99 to 101 atoms): 1,115 to 1,563 s each on 4 vCPUs (AMD EPYC).", "r²SCAN+rVV10 relaxation in VASP, 6 runs (99 to 101 atoms): 308 to 3,507 s each on 16 vCPUs (AMD EPYC, Intel Xeon).", "r²SCAN response to a field in VASP (99 atoms): 6,851 s on 16 vCPUs (AMD EPYC).", "r²SCAN+rVV10 force constants in VASP (99 atoms): 702 s on 16 vCPUs (AMD EPYC).", "r²SCAN+rVV10 elastic constants in VASP, 6 runs (99 to 101 atoms): 770 to 1,296 s each on 16 vCPUs (AMD EPYC, Intel Xeon).", "HSE06 levels in VASP, 4 runs (99 to 101 atoms): 141 to 212 s each on 16 vCPUs (AMD EPYC, Intel Xeon).", "r²SCAN optical spectrum in VASP, 4 runs (99 to 101 atoms): 391 to 794 s each on 16 vCPUs (AMD EPYC, Intel Xeon).", "r²SCAN response to a field in VASP, with no result, 3 runs: 79 to 6,250 s each on 16 vCPUs (AMD EPYC, Intel Xeon)."]}